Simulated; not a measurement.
{"formula": "Th2Se5", "space_group": "Pbcn", "property": "effective masses", "method": {"name": "r²SCAN without spin–orbit coupling or phonons, as the bare bands' conductivity masses, averaged over each edge's carriers at 300 K", "program": "The DFT code and BoltzTraP2 26.3.1", "known_error": "We have no test on the bands of thorium, whose masses depend strongly on the functional."}, "notes": ["A carrier's mass is the harmonic mean over directions.", "The distance to the next band is the least at one k-point, among the states within 0.1 eV of the edge.", "In reality an actinide's 5f bands are much changed by spin–orbit coupling and by correlation, which are left out, so the figures for any edge that is made of them are only a rough guide.", "Coordinates of k are in the reciprocal axes of the conventional cell."], "values": {"electron_mass_mₑ": 0.23, "electron_masses_by_direction_mₑ": {"along a": 0.16, "along c": 0.16, "along b": 4.0}, "electron_density_of_states_mass_mₑ": 2.4, "effective_density_of_conduction_states_at_300_K_per_cm3": 9.5e+19, "conduction_bottom_at": "near k = (0.43, 0, 0.08)", "distance_to_the_next_conduction_band_eV": 0.0, "hole_mass_mₑ": 0.21, "hole_masses_by_direction_mₑ": {"along a": 0.14, "along c": 0.15, "along b": 6.8}, "hole_density_of_states_mass_mₑ": 3.2, "effective_density_of_valence_states_at_300_K_per_cm3": 1.4e+20, "valence_top_at": "near k = (0.43, 0.49, 0.08)", "distance_to_the_next_valence_band_eV": 0.0}, "structure": {"cell": {"a": 8.029, "b": 10.722, "c": 8.041}, "sites": [["Th", "8d", 0.262, 0.1471, -0.0129], ["Se", "4c", 0, 0.7496, 0.25], ["Se", "8d", 0.11, 0.1021, 0.3596], ["Se", "8d", 0.1325, 0.3927, 0.1162]], "relaxed_in": "r²SCAN", "starting_structure": "a measured one from the Crystallography Open Database"}, "ground_state": {"method": "r²SCAN", "program": "dft", "energy_above_hull_meV_per_atom": 0, "magnetic_order": "none"}, "notes_on_the_results": {"notes": ["The remaining notes are on the crystal's structure and ground state.", "At its size, the gap in r²SCAN is typically 20 to 40% too narrow, by our tests, and can be under half the real one."]}, "run_times": {"this_property": ["r²SCAN single point with band energies, 6 runs (28 atoms, 3×3×3 k-mesh): from 17 s (bands at 20 k-points) to 2.6 min (bands at 254 k-points) on 16 vCPUs (AMD EPYC), summing to 11 min.", "r²SCAN single point with band energies (28 atoms, 3×3×3 k-mesh, bands at 2 k-points): 33 s on 4 vCPUs (AMD EPYC).", "BoltzTraP2, band interpolation and Boltzmann transport (28 atoms, 8 bands, 621 irreducible k-points): 6 s on 4 vCPUs (Intel Xeon).", "Together these used 2.9 vCPU-hours."]}}